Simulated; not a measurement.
{"material": "amorphous Al₅₄Y₃₁Si₁₅ oxide", "nominal_atomic_percent": {"Al": 20.97, "O": 61.17, "Si": 5.83, "Y": 12.04}, "how_its_cells_were_made": "The learned potential PET-MAD-S 1.6 cooled 6 melts of about 101 atoms (starting temperature 3400 to 3900 K) at 74 to 86 K/ps, with its pressure corrected to DFT's, to 45% of their starting temperature, and then to 300 K in a few ps. VASP, in r²SCAN+rVV10 without spin, then relaxed each glass's atoms and volume at 0 K. Springs kept the hot anions from pairing. So fast a quench leaves more disorder than a real glass has, and the composition may really crystallise or unmix.", "cell": "Number 3 of 6. One cell's values scatter about the glass's.", "atoms_in_the_cell": {"Al": 22, "O": 63, "Si": 6, "Y": 12}, "structure": {"method": "A learned potential's quench, last relaxed in r²SCAN+rVV10 by our DFT code.", "cubic_cell_side_angstrom": 10.813, "positions_angstrom": {"Al": [[0.99, 0.63, 4.54], [0.75, 9.07, 0.36], [7.75, 7.23, 9.1], [7.96, 5.65, 4.61], [3.74, 2.81, 6.92], [10.25, 1.73, 8.88], [4.99, 2.31, 3.92], [6.76, 9.1, 0.6], [10.71, 7.39, 8.95], [6.8, 0.33, 5.76], [6.49, 7.64, 3.18], [4.47, 1.32, 9.69], [3.78, 9.1, 10.6], [2.29, 3.64, 4.24], [8.88, 9.77, 9.53], [4.86, 5.16, 5.44], [5.31, 5.12, 2.72], [0.97, 2.18, 6.69], [3.57, 7.51, 4.74], [6.01, 4.79, 8.19], [0.91, 8.81, 3.33], [3.79, 2.49, 1.63]], "O": [[5.57, 10.09, 6.53], [2.88, 5.46, 9.97], [7.46, 7.34, 4.63], [2.66, 3.69, 2.51], [0.14, 5.23, 1.59], [4.31, 7.53, 9.85], [3.93, 1.25, 2.95], [4.83, 6.92, 6.04], [9.22, 6.29, 9.42], [2.32, 6.89, 5.95], [5.1, 9.51, 0.87], [3.57, 10.6, 9.68], [5.0, 1.9, 0.45], [3.81, 2.62, 8.71], [6.12, 1.32, 9.0], [7.84, 1.02, 6.99], [9.14, 5.52, 5.94], [3.51, 9.46, 5.01], [8.53, 1.1, 2.15], [6.71, 6.12, 2.36], [10.05, 0.75, 4.12], [3.93, 3.29, 5.04], [2.48, 8.89, 0.99], [3.23, 9.19, 7.48], [1.33, 2.3, 4.85], [7.32, 8.83, 2.25], [10.49, 8.72, 4.61], [7.86, 9.87, 5.19], [1.25, 1.59, 8.42], [2.15, 7.61, 3.45], [10.02, 8.6, 10.2], [9.21, 5.77, 3.32], [0.07, 2.57, 10.36], [10.23, 2.8, 7.39], [9.97, 10.79, 8.58], [3.58, 0.97, 6.56], [1.66, 10.37, 3.39], [7.16, 7.54, 10.69], [7.2, 3.53, 7.86], [10.68, 8.83, 1.93], [0.94, 4.95, 4.08], [6.97, 6.26, 7.85], [7.95, 3.95, 0.61], [5.52, 5.11, 9.81], [4.33, 5.82, 1.27], [7.74, 10.37, 10.7], [0.61, 5.89, 8.1], [8.54, 2.02, 9.37], [9.73, 3.31, 3.31], [0.83, 0.02, 10.76], [4.88, 8.1, 3.52], [5.27, 3.39, 2.53], [10.62, 8.27, 7.36], [0.76, 0.31, 6.27], [8.0, 8.78, 8.25], [6.22, 1.45, 4.67], [2.45, 2.18, 0.39], [2.11, 3.54, 6.95], [3.96, 5.65, 3.92], [0.36, 1.64, 2.0], [6.4, 4.82, 4.65], [1.49, 8.21, 9.51], [4.72, 4.44, 7.07]], "Si": [[4.35, 5.99, 10.46], [10.45, 4.75, 3.06], [7.38, 1.94, 8.24], [0.95, 1.56, 0.49], [3.93, 10.19, 6.39], [9.81, 1.78, 2.85]], "Y": [[3.75, 9.87, 2.74], [8.95, 9.76, 3.18], [9.65, 10.02, 6.49], [8.49, 5.85, 0.98], [2.27, 5.85, 2.12], [9.25, 4.68, 7.84], [1.62, 10.31, 8.46], [6.6, 8.1, 6.44], [0.23, 6.78, 5.73], [1.92, 3.61, 9.23], [7.24, 1.98, 0.49], [2.79, 7.01, 8.02]]}}, "density": {"method": "The volume that VASP's r²SCAN+rVV10 gave after the learned potential's quench.", "known_error": "It was 4% from the measured density (root mean square) in 45 oxide glasses and dense films.", "g_per_cm3": 3.73}, "thermal_conductivity": {"method": "Calculated by the harmonic theory of Allen and Feldman, in r²SCAN+rVV10 without spin, by our plane-wave PAW DFT code. That relaxed the cell's atoms again at its volume, to 0.003 eV/Å, and found its force constants by perturbation theory, at 500 eV and Γ. They were interpolated to 4×4×4 wavevectors, with the long-ranged forces of the Born charges. A mode's diffusivity sums its couplings to the others by the heat flux, and we gave that sum's delta function a Gaussian's standard deviation of 1.3 meV, which is four spacings of the lower half of the modes. The modes have Bose–Einstein statistics, and the structure is frozen at every temperature. Anharmonicity, the long free paths of sound waves, any electrons' heat and a film's interfaces are left out.", "known_error": "It usually reads low, and it failed its check on films. For about 55 bulk oxide glasses at room temperature, it gave a median 0.8 of the measured value, and 0.65 to 1.1 for eight in ten. About a quarter of those were measured as diffusivities, which we multiplied by our own heat capacities. For 19 oxide and nitride films the median was 0.8 too, but that range was 0.5 to 1.6, and it predicted the changes between one laboratory's films no better than assuming none. In–Zn and In–Ga–Zn oxides read 0.45 to 0.75, and no oxide of Hf or Zr could be checked. Other temperatures are nearly unchecked, and the cold values can be much lower still, as Si₃N₄'s was at 100 K.", "at_300_k_w_per_m_k": 0.963, "along_x_y_and_z_at_300_k_w_per_m_k": [0.981, 0.91, 0.998], "by_temperature_w_per_m_k": {"100 K": 0.446, "150 K": 0.64, "200 K": 0.783, "250 K": 0.887, "300 K": 0.963, "400 K": 1.06, "500 K": 1.12, "600 K": 1.15}}, "dielectric_response": {"method": "Perturbation theory in r²SCAN+rVV10 by our DFT code, on a shifted 2×2×2 mesh, with the ions' part from the harmonic modes at Γ. One soft mode can dominate that part in a cell.", "known_error": "These weren't themselves checked against measurements. In 356 oxide cells both constants were a median 2% above those of a method in VASP, whose static constant erred by about 25% against measured oxides. That one was 1.6 to 1.8 times too high for five of nine films with much La or Zr, and only 0.4 to 0.6 of the four highest measured constants, those of Nb₂O₅, SrTa₂O₆, LaLuO₃ and a bismuth borate.", "electronic_dielectric_constant": 3.04, "static_dielectric_constant": 11.1, "mean_born_charges_e": {"Al": 2.74, "O": -1.94, "Si": 3.18, "Y": 3.59}}, "run_times": ["r²SCAN+rVV10 relaxation, perturbation theory with a field and Allen–Feldman sums in our DFT code (103 atoms): 397 s on 16 vCPUs (AMD EPYC)."]}